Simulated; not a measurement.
{"formula": "Ca3Sb2Te2S4", "space_group": "R-3m", "property": "band gap", "method": {"name": "HSE06, without phonons or spin–orbit coupling, but for the values that name the coupling", "program": "dft", "known_error": "In our tests on 150 semiconductors to which it gave 1 to 4 eV, HSE06 missed the measured gap by 0.3 eV on average, and was up to about 1 eV too narrow in ionic ones."}, "notes": ["The change that spin–orbit coupling makes to the gap is from HSE06 made self-consistent with it.", "In our tests on 16 gaps under 4 eV, HSE06 with the coupling was 0.2 eV narrower than measured on average, and it can be 1 eV narrower in an ionic crystal."], "caution": "The crystal's structure or ground state is in some doubt; see the notes after the results.", "values": {"band_gap_eV": 1.54, "gap_type": "direct", "valence_top_at": "Γ", "conduction_bottom_at": "Γ", "least_direct_gap_eV": 1.54, "band_gap_with_spin_orbit_eV": 1.24, "least_direct_gap_with_spin_orbit_eV": 1.24}, "structure": {"cell": {"a": 4.083, "c": 60.004}, "sites": [["Ca", "3a", 0, 0, 0], ["Ca", "6c", 0, 0, 0.2794], ["Sb", "6c", 0, 0, 0.4433], ["Te", "6c", 0, 0, 0.1939], ["S", "6c", 0, 0, 0.0804], ["S", "6c", 0, 0, 0.3603]], "relaxed_in": "r²SCAN+rVV10", "starting_structure": "a calculated one, made by putting other elements into a structure from the Materials Project or the Crystallography Open Database and relaxing it with the learned potential PET-OMat"}, "ground_state": {"method": "r²SCAN+rVV10", "program": "dft", "energy_above_hull_meV_per_atom": 31, "band_gap_eV": 1.3, "band_gap_with_spin_orbit_eV": 1.01, "magnetic_order": "none"}, "notes_on_the_results": {"notes": ["The remaining notes are on the crystal's structure and ground state.", "The crystal's relaxation moved far from the starting structure."]}, "run_times": {"this_property": ["HSE06 single point with band energies (11 atoms, 64 k-points, bands at 2 k-points): 36 s on 16 vCPUs (AMD EPYC).", "HSE06 single point (11 atoms, 16 k-points): 8 s on 16 vCPUs (Intel Xeon 6975P-C).", "HSE06+SOC single point (11 atoms, 16 k-points): 42 s on 16 vCPUs (AMD EPYC).", "Together these used 23 vCPU-minutes."]}}